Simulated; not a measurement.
{"material": "amorphous SiO₂/largely crystalline HfO₂ with an oxide layer of 75% Lu and 25% Sn", "family": "dipole layers between amorphous silica and largely crystalline hafnia", "design": {"dopant": "Sn", "codopant": "Lu", "share": 75}, "added_cations_1e14_per_cm2": {"Lu": 5.44, "Sn": 1.81}, "method": "Learned potentials made this structure. NEP89 quenched the two films, and PET-MAD relaxed them, and then, with every mass set to 25 u, melted the middle of the stack at 5000 K, held it at 3200 K for 4.5 ps, cooled it to 1400 K in 9 ps and then to 100 K, and relaxed it. r²SCAN at 500 eV (PAW, Γ point, dipole correction) then relaxed it for up to 12 steps, towards 0.12 eV/Å. Atoms tagged 0 stayed where the potentials put them, and those tagged 2 moved as one body. The undoped stacks' and crystalline oxides' values were calculated beforehand in the DFT code, with the same PAW files. A threshold shift is the vacuum step of a blank, which is the same stack with a layer of HfO₂, less this stack's.", "check_against_measurements": "This method missed its check: for six elements, differences between mean shifts were 0.32 V off, where 0.25 was allowed and predicting no change gives 0.44. That supports a large change's direction, and not its size. The other quantities are unchecked. No measured shift was compared for Lu. No measured shift was compared for Sn.", "limits": "There is no silicon channel, gate metal or fixed charge, and the layer was put at the interface by hand. The potentials have no explicit long-range electrostatics. PET-MAD's energies favour large dipoles more than r²SCAN's do, so it probably exaggerates differences between layers. The slab's free faces can set its gap. The melt's height is fixed by an assumed volume for each oxide, which the added thickness mostly repeats.", "note": "This is one small glass. Its step scatters from glass to glass by 0.6 to 1.2 V, depending on the layer, so only the mean of many is a prediction. A state's shares are as the DFT code divides it among the atoms, and another division would give other shares.", "zero_of_the_shifts": "The blank only adds HfO₂ to HfO₂, which should shift nothing, yet its vacuum step lies 0.26 ± 0.05 V from that of the stack with no layer, for an unknown cause. So the zero of these shifts is unsure by about that much, and those from the blank were mostly more negative than the measured ones.", "threshold_shift_of_all_cells_V": {"mean": -0.332, "standard_error": 0.072, "cells": 120, "mean_from_the_stack_with_no_layer": -0.061}, "r2SCAN": {"vacuum_step_hafnia_less_silica_eV": -1.66, "slab_gap_eV": 2.933, "highest_filled_state_shares": {"O": 0.9, "Si": 0.01, "Hf": 0.02, "Lu": 0.08, "Sn": 0.0}, "lowest_empty_state_shares": {"O": 0.55, "Si": 0.0, "Hf": 0.14, "Lu": 0.02, "Sn": 0.29}, "threshold_shift_V": -0.016, "largest_force_left_eV_per_angstrom": 0.114, "dopants": {"Lu": {"effective_coordination_number": 5.01, "oxygen_bond_angstrom": 2.175, "share_of_its_oxygens_on_Si": 0.55, "share_of_its_oxygens_on_Hf": 0.36}, "Sn": {"effective_coordination_number": 4.83, "oxygen_bond_angstrom": 2.021, "share_of_its_oxygens_on_Si": 0.11, "share_of_its_oxygens_on_Hf": 0.67}}, "Si_O_Si_bridges": 42, "oxygens_on_one_Si": 12, "O_O_bonds": 0}, "structure_from_the_learned_potentials": {"cell_angstrom": [10.5, 10.5, 29.0], "elements": "O O O O Si O O Si Si Si O O Si O O O O Si Si O O O O O Si Si O Si O O O O O Si Si Si O Si Si Si Si O O O O O O Si O O O O O O O O O O Si Si Si O O Si O O Si O O O Si O O O Hf O O Hf O O O Hf O O Hf O Hf Hf O O O O Hf Hf Hf O O O Hf Hf O O O O O O O Hf Hf Hf Hf O O Hf Hf O O O O Hf O O Hf Hf O Hf O Hf O O O Hf O O O O O O Hf O O O O O Lu O O Lu O O Lu Lu O Sn Sn O O O O O O Lu Lu O O", "tags": "010010111110011101101110100110101000000001110010011010100001000001101110212112121222212221121112211222222211111112221111121121121212121222221211111111111111111111111", "positions_angstrom": [[6.782, 2.084, 7.452], [8.839, 8.228, 10.767], [2.41, 1.189, 8.25], [6.141, 0.869, 5.213], [0.806, 6.131, 12.314], [6.708, 7.78, 6.481], [5.261, 8.97, 10.011], [10.426, 1.948, 10.974], [10.266, 4.94, 9.752], [2.518, 0.329, 14.688], [5.282, 4.829, 12.478], [4.824, 8.987, 5.334], [7.979, 6.825, 6.899], [2.881, 3.567, 12.408], [4.39, 6.346, 9.75], [0.818, 5.725, 10.729], [10.348, 5.186, 8.135], [2.378, 0.455, 9.697], [8.276, 7.092, 9.767], [9.706, 1.882, 7.855], [1.335, 1.261, 10.58], [8.668, 9.452, 13.142], [8.853, 5.622, 10.122], [5.014, 4.557, 7.65], [5.196, 10.427, 10.709], [10.426, 5.354, 6.519], [1.465, 5.712, 6.067], [5.284, 1.277, 13.285], [2.072, 9.39, 9.332], [2.702, 5.34, 8.345], [10.301, 3.405, 10.257], [10.083, 3.88, 5.963], [10.391, 1.956, 12.589], [9.359, 0.531, 8.689], [7.016, 2.098, 5.84], [4.957, 0.007, 5.941], [5.346, 5.989, 5.391], [6.513, 0.741, 8.31], [1.21, 9.049, 7.973], [5.143, 7.518, 6.001], [9.977, 2.309, 6.309], [1.784, 9.736, 13.736], [6.746, 6.871, 10.101], [7.719, 7.103, 13.001], [9.336, 6.486, 6.024], [7.905, 10.429, 8.328], [3.652, 0.385, 10.677], [2.366, 6.455, 7.218], [0.948, 1.643, 5.974], [9.192, 4.3, 16.933], [6.066, 0.967, 9.839], [7.331, 5.355, 7.088], [10.404, 7.452, 12.625], [8.602, 1.874, 5.5], [4.211, 3.79, 10.12], [1.222, 7.476, 7.763], [6.362, 3.542, 5.44], [3.753, 7.246, 6.864], [2.174, 0.802, 6.654], [5.315, 7.403, 10.534], [5.979, 4.816, 6.369], [10.334, 9.829, 8.248], [5.356, 10.391, 7.539], [4.13, 4.898, 8.966], [1.809, 9.721, 6.626], [2.276, 6.462, 12.805], [4.355, 3.73, 11.789], [3.577, 0.885, 5.833], [9.343, 0.96, 10.253], [5.012, 7.643, 12.104], [8.915, 8.041, 12.396], [8.545, 7.534, 8.219], [7.6, 5.57, 21.961], [0.494, 6.268, 18.237], [2.348, 6.689, 22.257], [2.46, 7.114, 20.096], [4.945, 7.367, 17.793], [9.35, 1.438, 22.258], [0.18, 4.942, 13.262], [7.598, 8.096, 21.768], [8.322, 4.145, 14.384], [4.098, 4.106, 23.357], [4.09, 2.849, 21.774], [5.848, 8.062, 23.72], [2.348, 1.44, 22.259], [3.384, 9.275, 18.417], [5.85, 6.688, 22.252], [4.098, 9.355, 23.355], [2.351, 5.255, 23.787], [9.428, 4.04, 19.782], [5.976, 4.285, 15.842], [0.595, 8.096, 21.771], [7.415, 8.232, 19.676], [4.377, 8.068, 19.689], [3.918, 3.0, 19.379], [5.852, 5.254, 23.781], [0.596, 2.846, 21.776], [9.804, 9.562, 16.092], [2.291, 0.436, 18.158], [5.849, 1.438, 22.257], [9.349, 2.811, 23.729], [2.346, 8.062, 23.727], [5.848, 0.002, 23.784], [2.35, 0.004, 23.785], [4.098, 0.323, 21.965], [7.598, 2.846, 21.773], [5.106, 2.299, 12.075], [9.065, 5.475, 18.474], [7.611, 2.739, 19.558], [0.466, 2.699, 19.689], [5.952, 5.598, 17.291], [0.571, 1.598, 17.965], [0.721, 9.594, 18.758], [0.598, 9.351, 23.356], [7.599, 9.35, 23.354], [9.349, 0.001, 23.785], [9.478, 6.88, 15.66], [8.365, 9.335, 18.27], [7.791, 1.744, 17.842], [9.4, 0.494, 17.462], [9.31, 7.08, 20.088], [7.599, 0.321, 21.967], [8.221, 8.219, 16.416], [3.792, 8.363, 16.501], [9.348, 8.059, 23.723], [0.682, 7.838, 19.579], [6.551, 6.826, 15.591], [7.6, 4.104, 23.354], [5.728, 2.212, 20.006], [9.348, 5.253, 23.783], [4.335, 8.503, 14.595], [0.599, 4.103, 23.36], [2.314, 1.59, 20.074], [5.848, 2.814, 23.725], [5.925, 6.8, 20.163], [0.599, 0.32, 21.966], [0.601, 5.568, 21.967], [2.347, 2.813, 23.73], [9.351, 6.687, 22.254], [4.09, 8.098, 21.771], [2.595, 6.889, 16.478], [4.098, 5.572, 21.966], [9.299, 1.509, 20.11], [7.006, 9.463, 15.593], [10.054, 0.219, 14.221], [1.412, 1.468, 14.882], [5.612, 10.372, 12.335], [6.652, 5.366, 13.957], [3.723, 1.801, 17.917], [3.871, 0.928, 14.032], [6.399, 8.713, 13.793], [1.408, 3.204, 13.685], [1.903, 3.974, 19.023], [9.887, 5.063, 15.198], [2.138, 5.206, 17.428], [5.848, 9.385, 19.835], [7.625, 6.894, 18.011], [2.746, 10.209, 16.2], [4.126, 4.704, 18.076], [9.23, 1.479, 15.678], [1.288, 4.417, 15.736], [7.471, 2.665, 15.781], [3.132, 8.247, 12.919], [7.083, 4.464, 18.626], [6.439, 1.556, 14.311]]}, "structure_after_r2SCAN": {"cell_angstrom": [10.5, 10.5, 29.0], "elements": "O O O O Si O O Si Si Si O O Si O O O O Si Si O O O O O Si Si O Si O O O O O Si Si Si O Si Si Si Si O O O O O O Si O O O O O O O O O O Si Si Si O O Si O O Si O O O Si O O O Hf O O Hf O O O Hf O O Hf O Hf Hf O O O O Hf Hf Hf O O O Hf Hf O O O O O O O Hf Hf Hf Hf O O Hf Hf O O O O Hf O O Hf Hf O Hf O Hf O O O Hf O O O O O O Hf O O O O O Lu O O Lu O O Lu Lu O Sn Sn O O O O O O Lu Lu O O", "tags": "010010111110011101101110100110101000000001110010011010100001000001101110212112121222212221121112211222222211111112221111121121121212121222221211111111111111111111111", "positions_angstrom": [[6.782, 2.084, 7.452], [8.792, 8.323, 10.683], [2.41, 1.189, 8.25], [6.141, 0.869, 5.213], [0.909, 6.256, 12.187], [6.708, 7.78, 6.481], [5.362, 8.932, 9.959], [10.475, 1.985, 10.932], [10.347, 4.978, 9.744], [2.554, 0.426, 14.53], [5.352, 4.848, 12.252], [4.824, 8.987, 5.334], [7.979, 6.825, 6.899], [2.938, 3.625, 12.368], [4.392, 6.343, 9.74], [0.957, 5.785, 10.623], [10.348, 5.186, 8.135], [2.394, 0.439, 9.692], [8.302, 7.092, 9.759], [9.706, 1.882, 7.855], [1.39, 1.27, 10.596], [8.69, 9.486, 13.087], [8.965, 5.681, 10.189], [5.014, 4.557, 7.65], [5.239, 10.378, 10.666], [10.426, 5.354, 6.519], [1.465, 5.712, 6.067], [5.352, 1.295, 13.187], [2.063, 9.378, 9.338], [2.702, 5.34, 8.345], [10.398, 3.436, 10.219], [10.083, 3.88, 5.963], [10.408, 2.036, 12.54], [9.359, 0.531, 8.689], [7.016, 2.098, 5.84], [4.957, 0.007, 5.941], [5.346, 5.989, 5.391], [6.513, 0.741, 8.31], [1.21, 9.049, 7.973], [5.143, 7.518, 6.001], [9.977, 2.309, 6.309], [1.787, 9.897, 13.538], [6.777, 6.768, 10.048], [7.8, 7.117, 12.867], [9.336, 6.486, 6.024], [7.905, 10.429, 8.328], [3.663, 0.249, 10.687], [2.366, 6.455, 7.218], [0.948, 1.643, 5.974], [9.194, 4.389, 16.701], [6.049, 0.98, 9.825], [7.331, 5.355, 7.088], [10.478, 7.569, 12.451], [8.602, 1.874, 5.5], [4.178, 3.73, 10.046], [1.222, 7.476, 7.763], [6.362, 3.542, 5.44], [3.753, 7.246, 6.864], [2.174, 0.802, 6.654], [5.377, 7.36, 10.498], [5.979, 4.816, 6.369], [10.334, 9.829, 8.248], [5.356, 10.391, 7.539], [4.13, 4.898, 8.966], [1.809, 9.721, 6.626], [2.362, 6.641, 12.681], [4.387, 3.72, 11.694], [3.577, 0.885, 5.833], [9.386, 0.982, 10.245], [5.089, 7.636, 12.059], [8.959, 8.105, 12.3], [8.545, 7.534, 8.219], [7.612, 5.652, 21.712], [0.492, 6.35, 18.014], [2.36, 6.772, 22.008], [2.455, 7.185, 19.854], [4.948, 7.445, 17.564], [9.362, 1.52, 22.009], [0.26, 5.069, 13.11], [7.61, 8.179, 21.519], [8.38, 4.198, 14.151], [4.11, 4.188, 23.108], [4.102, 2.931, 21.525], [5.86, 8.144, 23.471], [2.36, 1.523, 22.01], [3.367, 9.352, 18.227], [5.862, 6.77, 22.003], [4.109, 9.437, 23.106], [2.363, 5.338, 23.538], [9.447, 4.119, 19.536], [6.024, 4.357, 15.628], [0.607, 8.178, 21.522], [7.414, 8.3, 19.442], [4.378, 8.133, 19.443], [3.938, 3.07, 19.129], [5.863, 5.336, 23.532], [0.608, 2.929, 21.527], [9.839, 9.642, 15.937], [2.307, 0.523, 17.929], [5.861, 1.521, 22.008], [9.361, 2.893, 23.48], [2.358, 8.145, 23.478], [5.86, 0.085, 23.535], [2.361, 0.087, 23.536], [4.11, 0.406, 21.716], [7.61, 2.928, 21.524], [5.127, 2.294, 11.972], [9.064, 5.557, 18.245], [7.621, 2.826, 19.323], [0.49, 2.792, 19.446], [5.958, 5.682, 17.058], [0.607, 1.7, 17.743], [0.713, 9.704, 18.56], [0.61, 9.434, 23.107], [7.611, 9.433, 23.105], [9.361, 0.083, 23.536], [9.488, 6.98, 15.467], [8.402, 9.411, 18.092], [7.806, 1.812, 17.643], [9.434, 0.576, 17.305], [9.317, 7.152, 19.852], [7.611, 0.404, 21.718], [8.257, 8.342, 16.238], [3.791, 8.455, 16.29], [9.36, 8.142, 23.474], [0.681, 7.929, 19.339], [6.517, 6.919, 15.337], [7.612, 4.187, 23.104], [5.744, 2.278, 19.777], [9.359, 5.336, 23.534], [4.281, 8.642, 14.392], [0.611, 4.185, 23.111], [2.341, 1.687, 19.837], [5.859, 2.896, 23.476], [5.933, 6.862, 19.92], [0.611, 0.402, 21.717], [0.612, 5.651, 21.718], [2.359, 2.895, 23.481], [9.362, 6.77, 22.005], [4.102, 8.181, 21.522], [2.585, 6.987, 16.284], [4.11, 5.654, 21.717], [9.326, 1.586, 19.865], [6.959, 9.539, 15.497], [10.108, 0.298, 14.065], [1.483, 1.577, 14.798], [5.662, 10.367, 12.278], [6.684, 5.398, 13.744], [3.747, 1.878, 17.671], [3.95, 0.983, 13.955], [6.394, 8.663, 13.712], [1.435, 3.302, 13.61], [1.932, 4.076, 18.812], [9.893, 5.179, 14.981], [2.15, 5.316, 17.226], [5.849, 9.446, 19.594], [7.626, 6.977, 17.771], [2.726, 10.253, 16.02], [4.142, 4.789, 17.834], [9.299, 1.558, 15.535], [1.288, 4.525, 15.575], [7.55, 2.75, 15.606], [3.159, 8.466, 12.634], [7.095, 4.544, 18.392], [6.531, 1.62, 14.161]]}, "run_times": ["melt and quench of 2 cells with the learned potential PET-MAD, 64 runs (165 atoms): 3,863 to 7,156 s each on 4 vCPUs (AMD EPYC).", "r²SCAN relaxation, 128 runs (165 atoms): 141 to 1,082 s each on 16 vCPUs (AMD EPYC, Intel Xeon).", "HSE06 single point, 4 runs (165 atoms): 471 to 678 s each on 16 vCPUs (AMD EPYC)."]}